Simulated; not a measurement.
{"formula": "Rb2Pt(CN)4", "space_group": "Imma", "property": "point defect", "of": {"defect": "S on N's site", "site": ["N", "8g", 0.25, 0.5315, 0.25]}, "method": {"name": "r²SCAN supercell at one k-point, searched from several starting structures in PBEsol, relaxed in VASP, given its energies by single points in our DFT code, corrected for its size, and set against HSE06's band edges", "program": "VASP 6.6.1 for the supercells' structures, with our DFT code for their energies, our DFT code for the band edges and the permittivity, and pydefect 0.10.1 for the correction", "known_error": "Twenty donors' levels were 0.15 eV from measured ones on average, but the seven deeper than 0.1 eV were 0.4 off and the worst 1.4; formation energies were 0.5 eV off for Schottky and Frenkel pairs, nearly all in halides, and a like calculation of neutral oxygen vacancies was 0.8 eV off. All those tests but the oxygen vacancies' had VASP's energies for the supercells, and not our DFT code's. The cells weren't relaxed again in our DFT code, which would usually change the energies only slightly. A capture's relaxation and emission peak are more sensitive to that."}, "notes": ["Charges from +1 to −1 were calculated, in a supercell of 66 atoms whose images lie 11.2 Å apart. There, at one mean-value k-point, away from Γ, VASP relaxed eleven defect structures with PBEsol, and then, with r²SCAN, the best at each charge that the defect held. A relaxation stops, often at its first step in the second functional, once it is predicted to gain under 4 meV more in the first or 8 meV in the second, and that gain is counted. One that runs out of steps may have up to 50 meV left. The size correction (after Kumagai and Oba) uses a static permittivity of 4.6 to 5.6 by axis. Of two sites it is on the one that is lowest at a charge of +1, by 0.01 eV in PBEsol. Its other charges were started only there, and on another site its levels may differ.", "Only the nearest neighbours are listed, so longer bonds may be left out. In such a compound of Pt, HSE06's gap may be too wide as well as too narrow, and the levels' depths err with it. The edges' error also passes into the formation energies of charged states, and of those with a shallow or localised carrier.", "The remaining notes are on the crystal's structure and ground state.", "The gap in r²SCAN is typically 20 to 30% too narrow, by our tests.", "With spin–orbit coupling a gap in r²SCAN is usually too narrow, so it needn't be nearer the real one than the gap without."], "caution": "Some of these results are doubtful; see the notes after them.", "structure": {"cell": {"a": 7.435, "b": 11.167, "c": 11.184}, "sites": [["Rb", "4a", 0, 0, 0], ["Rb", "4e", 0, 0.25, 0.7221], ["Pt", "4c", 0.25, 0.25, 0.25], ["C", "8g", 0.25, 0.0727, 0.25], ["C", "8i", 0.2373, 0.25, 0.0733], ["N", "8g", 0.25, 0.5315, 0.25], ["N", "8i", 0.2206, 0.25, 0.9699]], "relaxed_in": "r²SCAN", "starting_structure": "a measured one from the Crystallography Open Database"}, "values": {"host_band_gap_eV": 3.48, "stable_charges": [1, 0], "transition_levels": [{"charges": "+1/0", "above_valence_band_eV": 2.06, "below_conduction_band_eV": 1.42}], "formation_energy_with_fermi_level_at_valence_band_top_eV": {"+1": 1.42, "0": 3.48, "-1": 7.02}, "formation_energy_with_fermi_level_in_mid_gap_eV": 3.16, "growth_for_these_energies": {"chemical_potentials_from_elements_at_0_K_eV": {"S": -1.43, "N": -0.09}, "in_equilibrium_with": ["elemental C", "elemental Pt", "solid Rb₂CN₂ from the Materials Project", "solid Rb₂PtS₂ from the Materials Project"]}, "unpaired_electrons": {"+1": 0, "0": 1}, "capture_of_a_carrier": {"charge_before": 0, "captures": "hole", "zero_phonon_line_eV": 2.06, "relaxation_energy_eV": 0.47, "mean_phonon_energy_meV": 64, "huang_rhys_factor": null, "classical_barrier_to_nonradiative_capture_eV": null, "emission_peak_if_radiative_eV": 1.59, "emission_width_at_300_K_eV": 0.44}}, "ground_state": {"method": "r²SCAN", "program": "our DFT code", "energy_above_hull_meV_per_atom": 0, "magnetic_order": "none"}, "notes_on_the_results": {"notes": ["Aligned by the mean electrostatic potential, HSE06's valence-band top lies 0.56 eV below r²SCAN's, and its conduction-band bottom 0.33 eV above r²SCAN's, whose gap is 2.60 eV with the supercell's settings. These values leave out spin–orbit coupling, which narrows the ground state's gap by 0.19 eV. Unless it is said below, a deep level stays put while those edges move, so its depth changes by that edge's shift.", "The formation energies and levels are from single points in our DFT code with r²SCAN, at the same k-point, on the structures that VASP relaxed: the perfect cell's and the defect's at charges of +1, 0 and −1. The elements' energies are our DFT code's too, as the chemical potentials are. The structures, the spins, the orbitals that decide which states count and the relaxation that follows a capture are VASP's. So are r²SCAN's own gap and band edges above, and the energy by which the perfect crystal traps a carrier, which therefore compares only roughly with the energies here.", "No negative state was found to be stable in the gap (though the crossing (0/−1) lies only 0.06 eV inside the conduction band).", "At a charge of +1, it has 1 C at 1.51 Å, where N had 1 C at 1.16 Å. At a charge of 0, with one unpaired electron and 43% of the atoms' spin on one C, it has 1 C at 1.55 Å, where N had 1 C at 1.16 Å.", "By these energies the crystal can't form from N₂ at 1000 K and 1 bar (−1.03 eV for N), so the growth that needs the least of that gas is taken, whether or not it is the best.", "At a charge of 0 the defect can capture a hole from the valence-band top, which frees 2.06 eV. The atoms then move, by 4.2 amu^½ Å in mass-weighted distance, and give 0.47 eV to phonons, so the emission peaks at 1.59 eV. Of that relaxation, 0.28 eV is the correction for the cell's size, mostly for the ions' polarisation beyond it. The motion and its forces are only those within the cell. By the forces that set off that motion, the phonons' mean energy is 64 meV. That makes the band 0.41 eV wide at half its height in the cold, and 0.44 eV at 300 K. The classical barrier to capture and the Huang–Rhys factor are too sensitive to the small forces that were left on the initial structure to be given. Any error in HSE06's gap passes into these energies. Stiff modes rule the phonons' mean energy, and far softer ones the atoms' motion, so a Huang–Rhys factor made from that energy couldn't be trusted. The hole is taken from its band's edge, though by this method it first traps itself in this crystal, by 0.29 eV, which would lower the zero-phonon line by as much. In our tests in GaN, this method's emission peaks were 0.15 to 0.9 eV too low.", "The supercell's shape and volume were held, and the strain around this S reaches its images, so the formation energies may be too high or too low."]}, "run_times": {"this_property": ["Our DFT code, HSE06 single point with band energies (22 atoms, 3×3×3 k-mesh, bands at 1 k-point): 1.8 min on 16 vCPUs (AMD EPYC).", "Our DFT code, r²SCAN single point with band energies (22 atoms, 45 k-points, bands at 4 k-points): 14 s on 4 vCPUs (AMD EPYC).", "Our DFT code, r²SCAN DFPT Γ-point phonons, permittivity and Born charges with their ground state (22 atoms, 32 k-points, further k-points of its own for the field's response): 7 s on one H100 GPU.", "pydefect, finite-size charge corrections, 12 runs: 2 to 3 s each on 4 vCPUs (AMD EPYC), summing to 25 s.", "Our DFT code, r²SCAN single point, 4 runs (66 atoms, 1 k-point): from 27 s to 1.9 min (spin-polarised) on 4 vCPUs (Intel Xeon), summing to 4.1 min.", "Its runs, timed or not, include those on the perfect crystal, and any on an element, but not those behind its hull of competing phases."]}}